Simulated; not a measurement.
{"formula": "NaB3O3(OH)4", "space_group": "C2/c", "property": "orbital make-up of the electronic states", "method": {"name": "r²SCAN, with Löwdin's projections of the states", "program": "our DFT code", "known_error": "In our tests on 61 crystals, our DFT code and VASP agreed within 0.05 eV on a centre and 1 point on a share nine times in ten, but another choice of orbitals often changes a share by 10 to 60% of itself, and typically moves a centre by 0.1 eV, or by 0.3 for an early metal's d and 0.7 for a metal's p."}, "notes": ["Our DFT code projects the states on free atoms' orbitals, made orthogonal by Löwdin's method, and our own script averages over energy, so counts and shares are approximate.", "A shell's centre is the mean energy of the middle 80% of its filled states, over all its element's atoms, and its marks are the means around their 10% and 90% points. Its count includes its share of the bonds, so a formally empty shell has one too.", "What a shell has below the lowest energy that is counted, as in the 2s bands of N, O and F, is left out, so its count can be short.", "Energies are from the valence-band top, and states are counted down to −12 eV. A shell may have gaps between its marks, so its centre is a mean and needn't be a level. Weight in a distant band can pull a mark far out, and the centre too.", "The shares of the highest filled and the lowest empty state are means over any states that are degenerate with them. Those within 0.3 eV can differ, since a flatter band nearby can outweigh that state.", "The remaining notes are on the crystal's structure and ground state.", "The gap in r²SCAN is typically 20 to 30% too narrow, by our tests."], "caution": "Some of these results are doubtful; see the notes after them.", "structure": {"cell": {"a": 18.327, "b": 9.848, "c": 6.261, "beta": 104.21}, "sites": [["Na", "8f", 0.173, 0.2377, 0.1028], ["H", "8f", 0.0519, 0.0792, 0.9733], ["H", "8f", 0.0591, 0.4422, 0.0017], ["H", "8f", 0.1956, 0.4337, 0.8309], ["H", "8f", 0.2493, 0.3839, 0.45], ["B", "8f", 0.0215, 0.3012, 0.5163], ["B", "8f", 0.097, 0.1011, 0.5008], ["B", "8f", 0.1587, 0.3288, 0.5538], ["O", "8f", 0.0295, 0.16, 0.5183], ["O", "8f", 0.0501, 0.3436, 0.9946], ["O", "8f", 0.0805, 0.3833, 0.5165], ["O", "8f", 0.1009, 0.0364, 0.9802], ["O", "8f", 0.1562, 0.1807, 0.4946], ["O", "8f", 0.1952, 0.4002, 0.4044], ["O", "8f", 0.1991, 0.3389, 0.7839]], "relaxed_in": "r²SCAN", "starting_structure": "a measured one from the Crystallography Open Database"}, "values": {"filled_shells": {"H 1s": {"electrons_per_atom": 0.4, "centre_eV": -6.2, "lower_mark_eV": -8.4, "upper_mark_eV": -3.5}, "B 2p": {"electrons_per_atom": 1.1, "centre_eV": -5.01, "lower_mark_eV": -7.6, "upper_mark_eV": -2.6}, "O 2p": {"electrons_per_atom": 4.9, "centre_eV": -3.17, "lower_mark_eV": -7.4, "upper_mark_eV": -0.6}}, "shares_within_0.3_eV_of_the_valence_band_top_percent": {"O 2p": 97, "B 2p": 1, "the rest": 2}, "shares_within_0.3_eV_of_the_conduction_band_bottom_percent": {"H 1s": 13, "O 2p": 2, "B 2p": 2, "the rest": 82}, "shares_of_the_highest_filled_state_percent": {"O 2p": 98, "the rest": 1}, "shares_of_the_lowest_empty_state_percent": {"H 1s": 13, "B 2p": 1, "O 2p": 1, "the rest": 84}}, "ground_state": {"method": "r²SCAN", "program": "our DFT code", "energy_above_hull_meV_per_atom": 0, "magnetic_order": "none"}, "notes_on_the_results": {"notes": ["The rest of the states lies in shells that aren't named, such as most elements' outer s, or in no orbital, as between the atoms. At the conduction-band bottom it is so large that the named shells are a poor description. Most metals' empty p shells aren't projected on, so their neighbours' counts and shares take in part of that weight."]}, "run_times": {"this_property": ["Our DFT code, r²SCAN single point with density of states (60 atoms, 36 k-points, 441-point k-mesh for the density of states): 96 s on 16 vCPUs (AMD EPYC)."]}}